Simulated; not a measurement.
{"formula": "Sr3Pt7In2", "space_group": "R-3m", "property": "electric field gradients and quadrupole couplings", "method": {"name": "r²SCAN", "program": "dft", "known_error": "These runs use's own PAW data, which differ from the ground state's."}, "notes": ["The gradients are for atoms at rest. Vzz is the tensor's principal value of largest size. A coupling is the size of eQVzz/h, for the isotope's tabulated quadrupole moment Q (Stone, IAEA, INDC(NDS)-0833, 2021). A site's number counts its element's sites in the structure's order.", "Spin–orbit coupling is left out, which can move the gradients at and beside Pt and In. In our tests it moved some heavy elements' by next to nothing, and Bi's in Bi₂Se₃ by over half."], "caution": "Some of these results are doubtful; see the notes after them.", "structure": {"cell": {"a": 5.696, "c": 26.182}, "sites": [["Sr", "3a", 0, 0, 0], ["Sr", "6c", 0, 0, 0.1405], ["Pt", "3b", 0, 0, 0.5], ["Pt", "18h", 0.1668, 0.8332, 0.2506], ["In", "6c", 0, 0, 0.3331]], "relaxed_in": "r²SCAN", "starting_structure": "a calculated one from the Alexandria database"}, "values": {"sites": {"Sr1": {"Vzz_1e21_V_per_m2": 2.56, "asymmetry": 0.0, "isotope": "87Sr", "quadrupole_coupling_size_MHz": 18.9, "highest_NQR_line_MHz": 3.15}, "Sr2": {"Vzz_1e21_V_per_m2": 0.2, "asymmetry": 0.0, "isotope": "87Sr", "quadrupole_coupling_size_MHz": 1.51, "highest_NQR_line_MHz": 0.251}, "Pt1": {"Vzz_1e21_V_per_m2": -17.0, "asymmetry": 0.0, "Vzz_axis": "along c"}, "Pt2": {"Vzz_1e21_V_per_m2": -21.7, "asymmetry": 0.11, "Vzz_axis": "at 43° to its shortest bond (to In)"}, "In": {"Vzz_1e21_V_per_m2": -14.8, "asymmetry": 0.0, "isotope": "115In", "quadrupole_coupling_size_MHz": 277, "highest_NQR_line_MHz": 46.1}}}, "ground_state": {"method": "r²SCAN", "program": "dft", "energy_above_hull_meV_per_atom": 37, "magnetic_order": "none"}, "notes_on_the_results": {"notes": ["By Löwdin's projections in the DFT code, Pt1's d orbitals hold 9.02 electrons, and dxy + dx²−y² − (dxz + dyz)/2 − dz² is +0.17, with z along the axis of Vzz; Pt2's d orbitals hold 9.07 electrons, and dxy + dx²−y² − (dxz + dyz)/2 − dz² is +0.12, with z along the axis of Vzz. These counts move charge from anions to cations, so they compare only between sites with like neighbours, and to about 0.03 electron. A positive imbalance makes Vzz more positive, but uneven p orbitals, which aren't counted, often outweigh it.", "The gradient at Pt1 and Pt2 is what is left of large parts that cancel.", "At Sr1, Sr2 and In, a coarser mesh of k-points may change the gradient by up to a quarter, or by 0.04 × 10²¹ V/m² where it is small.", "We haven't compared a gradient at Pt1 and Pt2 with measurement, so the known error doesn't cover it."]}, "run_times": {"this_property": ["r²SCAN single point with electric field gradients (12 atoms, 864 k-points): 1.8 min on 4 vCPUs (Intel Xeon).", "r²SCAN single point with electric field gradients on a coarser k-mesh as a check (12 atoms, 392 k-points): 53 s on 4 vCPUs (Intel Xeon).", "r²SCAN single point (12 atoms, 392 k-points): 36 s on 4 vCPUs (AMD EPYC).", "Together these used 13 vCPU-minutes."]}}